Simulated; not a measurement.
{"material": "amorphous Si₂N₂O", "defect": "Hf in place of Si", "method": "These results are calculated by density functional theory, in the hybrid HSE06 unless a key names another functional. The film is modelled by 6 periodic cells, with no surface, which were chosen from 32 for a low energy, a wide gap and few dangling bonds. First the learned potential PET-MAD-S 1.6 quenched 1 from the melt at about 60 K/ps, with springs to keep hot anions from pairing; learned NEP potentials quenched 5 from the melt at about 4 K/ps and a chosen density, with springs against gas molecules, and the learned PET-MAD-S 1.6 annealed those. r²SCAN then aged each by keeping whichever of over 100 local disturbances lowered it, and r²SCAN+rVV10 relaxed it to zero stress. Plain r²SCAN then relaxed its atoms once more. Each site is a random Si atom of a cell. The film only relaxes about the defect, and isn't melted or annealed with it, so an impurity that was there during growth may be bonded otherwise. Our plane-wave PAW DFT code relaxed each charge at fixed volume and spin, first in r²SCAN (500 eV) from distorted starts and from the neighbouring charges' structures, and then in HSE06 (450 eV) from the best of those, at the k-point (¼, ¼, ¼), with Γ too for the band edges. Spin–orbit coupling and zero-point motion are left out. Charged cells have Kumagai and Oba's correction, and vertical levels that of Gake et al., both in our own code, with the film's dielectric constants from perturbation theory in r²SCAN, at Γ in one to three of its cells.", "known_error": "In our tests, mostly on vacancies, H and main-group guests in oxides and nitrides, a site's thermodynamic level in HSE06 moved by 0.05 eV in VASP at the same structures (root mean square), by 0.2 in a cell four times as large, and by 0.2 with 60% more starts, which moved a mean of six sites by 0.1. Most hardly moved, and a few by 1 eV or more. Those starts moved HSE06's vertical levels by 0.4 eV, and formation energies in both HSE06 and r²SCAN by 0.2, apart from two sites in Si₃N₄. Where we compared them, HSE06's gaps of such cells lay from about 1.5 eV under measured ones (SiO₂ and AlN) to about 1 over (Nb₂O₅), so whether a level near an edge is in a real film's gap isn't settled.", "check_against_measurements": "We found no measured level of an identified defect in an amorphous nitride. In HSE06, eleven vertical levels in amorphous oxides were 0.9 eV from measured absorption, photoemission and detrapping energies (root mean square), which misses our bar of 0.6, though an absorption also has the attraction that these leave out. The error in a change was 1.2 eV, against 2.1 for predicting none. HSE06's thermodynamic levels in two silicate glasses failed against redox potentials in melts: under 80% of pairs were in order, and changes were worse than predicting none. A melt compensates each charge and these cells don't, and the errors follow the defect's charge, by about 1 eV for each unit.", "definitions": "A level is the Fermi level at which two relaxed charges are equal in energy, whatever barrier lies between them. A vertical level keeps the atoms of its first charge, and has no attraction between electron and hole. Each method's edges are its own highest filled and lowest empty levels of the same cell with nothing added. They can be tail states, and they and the film's own traps can lie on the miscoordinated atoms that a fast quench leaves. U is the level at which a charge gains an electron less that at which it loses one. It is given only at sites where every carrier is on or beside the defect, and the spin on the Hf changes in both steps with no bond between anions made or broken, so its mean needn't be the difference of the mean levels. A carrier counts as spread if under about half of it lies in a sphere of 15 atoms' volume. So small a cell can't hold a shallow, hydrogen-like state. A state with no unpaired electron is spin-restricted. Each method has its own state of each charge, which is the lowest that it found, except that one with a spread carrier has to be 0.7 eV lower to count, and one with a carrier trapped elsewhere 0.5 eV. Charges that weren't tried can be lower, as the film itself can trap further carriers. A bond is any contact within 0.45 Å of the covalent radii's sum that no third atom bridges at over 80°. Formation energies have the Fermi level at the method's own valence edge, and exchange atoms with hcp Hf and Si. They leave out what the glass itself gained, where undoing the defect shows a gain. If the Hf held all the change, its formal valence would be the charge plus 4. An atom's spin or share is that in its Voronoi cell.", "charges_tried": ["+1", "0", "−1"], "site": "1 of 6", "place_angstrom": [6.59, 2.67, 4.93], "bonds_of_the_Si_that_was_there_in_r2scan": "O at 1.61, O at 1.64, N at 1.71, N at 1.73 Å", "the_host_cells_atoms_by_number_of_bonds_in_r2scan": {"N": {"3": 44}, "O": {"2": 22}, "Si": {"4": 44}}, "structure_before_relaxing_made_from_the_r2scan_host": {"lattice_angstrom": [[11.022, -0.137, 0.061], [-0.137, 10.921, 0.035], [0.061, 0.035, 10.791]], "positions_angstrom": {"N1": [3.45, 0.89, 3.95], "N2": [7.99, 3.3, 9.17], "N3": [1.53, 9.65, 4.34], "N4": [6.12, 5.06, 7.89], "N5": [3.49, 0.44, 9.02], "N6": [10.26, 2.83, 3.14], "N7": [5.55, 7.4, 6.23], "N8": [6.37, 1.04, 4.39], "N9": [5.03, 4.61, 10.49], "N10": [3.64, 9.05, 10.58], "N11": [4.93, 0.68, 6.58], "N12": [4.88, 2.7, 8.5], "N13": [4.54, 2.79, 2.05], "N14": [6.62, 2.12, 0.44], "N15": [1.38, 8.79, 1.58], "N16": [0.16, 9.2, 6.72], "N17": [6.08, 4.74, 2.17], "N18": [4.64, 6.94, 9.14], "N19": [0.5, 1.02, 10.42], "N20": [4.67, 9.4, 4.94], "N21": [1.73, 7.89, 9.53], "N22": [10.86, 1.03, 7.78], "N23": [0.22, 6.28, 5.93], "N24": [6.95, 2.76, 6.6], "N25": [2.53, 2.38, 7.16], "N26": [7.3, 9.43, 4.46], "N27": [10.36, 9.59, 9.31], "N28": [8.84, 5.11, 7.34], "N29": [10.56, 7.89, 3.03], "N30": [3.05, 0.75, 0.91], "N31": [2.53, 7.8, 6.18], "N32": [8.3, 6.75, 2.13], "N33": [10.37, 7.36, 0.24], "N34": [9.1, 0.98, 10.05], "N35": [9.21, 7.87, 5.26], "N36": [0.75, 1.43, 5.12], "N37": [8.6, 5.72, 10.04], "N38": [2.05, 6.96, 3.7], "N39": [0.64, 3.85, 7.04], "N40": [9.26, 0.19, 4.24], "N41": [9.79, 4.44, 0.94], "N42": [3.1, 6.57, 0.95], "N43": [4.09, 9.12, 7.78], "N44": [10.11, 7.2, 8.21], "O45": [8.88, 10.09, 6.84], "O46": [9.87, 9.85, 1.2], "O47": [10.54, 3.34, 9.5], "O48": [2.37, 10.61, 6.56], "O49": [6.84, 0.93, 8.58], "O50": [6.06, 7.17, 3.55], "O51": [3.49, 4.93, 3.18], "O52": [5.25, 3.57, 4.64], "O53": [3.29, 4.76, 8.22], "O54": [2.64, 5.07, 5.75], "O55": [0.96, 5.16, 2.22], "O56": [7.74, 3.3, 3.99], "O57": [2.48, 2.73, 9.91], "O58": [1.22, 2.88, 1.32], "O59": [0.76, 0.7, 2.84], "O60": [7.61, 0.08, 2.02], "O61": [5.17, 0.2, 2.26], "O62": [9.73, 3.52, 5.61], "O63": [5.55, 10.76, 10.72], "O64": [5.86, 6.99, 0.84], "O65": [9.43, 5.41, 3.97], "O66": [7.38, 7.38, 8.23], "Si67": [5.92, 6.76, 7.84], "Si68": [9.25, 3.81, 4.11], "Si69": [10.39, 4.69, 6.56], "Si70": [5.65, 3.52, 0.91], "Si71": [5.9, 1.73, 7.52], "Si72": [6.59, 6.4, 2.18], "Si73": [6.31, 0.56, 1.16], "Si74": [4.82, 4.06, 3.15], "Si75": [1.79, 0.45, 4.12], "Si76": [10.37, 7.54, 6.53], "Si77": [-0.01, 8.1, 9.4], "Si78": [3.89, 10.71, 10.58], "Si79": [7.62, 0.06, 3.66], "Si80": [3.29, 2.1, 8.67], "Si81": [8.79, 9.6, 5.28], "Si82": [3.92, 1.23, 2.32], "Si83": [9.26, 6.14, 0.75], "Si84": [4.81, 4.37, 8.78], "Si85": [4.87, 0.24, 4.88], "Si86": [9.22, 4.12, 10.12], "Si87": [6.03, 8.3, 4.73], "Si88": [10.08, 10.69, 10.61], "Si89": [1.87, 6.44, 5.35], "Si90": [4.15, 8.36, 6.25], "Si91": [1.65, 9.28, 5.99], "Si92": [9.28, 7.0, 3.66], "Si93": [0.86, 2.12, 6.69], "Si94": [7.5, 4.04, 7.65], "Si95": [10.61, 1.26, 3.86], "Si96": [2.34, 4.12, 7.06], "Si97": [3.67, 10.72, 7.55], "Si98": [4.69, 6.29, 10.82], "Si99": [10.53, 1.73, 9.34], "Si100": [10.69, 8.48, 1.47], "Si101": [2.33, 8.04, 0.41], "Si102": [8.66, 6.42, 8.5], "Si103": [7.6, 1.76, 9.76], "Si104": [0.05, 3.86, 1.82], "Si105": [10.28, 10.24, 7.7], "Si106": [1.23, 8.39, 3.25], "Si107": [1.76, 1.75, 0.3], "Si108": [2.42, 5.86, 2.42], "Si109": [3.47, 8.23, 9.07], "Hf110": [6.59, 2.67, 4.93]}}, "gap_in_hse06_ev": 5.14, "gap_in_r2scan_ev": 4.16, "levels": [{"charges": "+1/0", "above_valence_edge_in_hse06_ev": 0.25, "below_conduction_edge_in_hse06_ev": 4.89, "above_valence_edge_in_r2scan_ev": -0.21, "notes_on_hse06": ["Here a carrier lies mainly on the film's atoms beyond the defect's first neighbours at charge +1, in a trap that the film has anyway or that the defect made."]}, {"charges": "0/−1", "above_valence_edge_in_hse06_ev": 4.03, "below_conduction_edge_in_hse06_ev": 1.11, "above_valence_edge_in_r2scan_ev": 3.25, "notes_on_hse06": ["Here a carrier lies mainly on the film's atoms beyond the defect's first neighbours at charge −1, in a trap that the film has anyway or that the defect made."]}], "states_in_hse06": [{"charge": "+1", "unpaired_electrons": 1, "carriers": "some trapped elsewhere in the film", "lowest_of_the_charges_tried_at_fermi_levels": "below 0.25 eV", "formation_energy_in_r2scan_ev": 0.24, "correction_included_in_hse06_ev": 0.54, "bonds_of_the_added_Hf": "O at 1.91, O at 1.93, N at 1.99, N at 2.02 Å", "atoms_with_most_spin": [{"atom": "N21", "spin": 0.46, "from_the_added_atom_angstrom": 8.6, "bonds": "Si at 1.80, Si at 1.85, Si at 1.86 Å"}, {"atom": "N10", "spin": 0.45, "from_the_added_atom_angstrom": 7.6, "bonds": "Si at 1.71, Si at 1.72, Si at 1.74 Å"}], "unpaired_electrons_tried_in_either_method": [1], "starts": {"HSE06": 3, "r²SCAN": 8}, "largest_force_ev_per_angstrom": 0.013, "relaxed_positions_of_atoms_that_moved_over_0.15_angstrom": {"N2": [7.93, 3.34, 9.34], "N8": [6.38, 0.84, 4.25], "N10": [3.5, 9.11, 10.49], "N24": [7.05, 2.75, 6.8], "O51": [3.33, 4.9, 3.1], "O52": [5.05, 3.75, 4.64], "O55": [0.92, 5.26, 2.06], "O56": [7.9, 3.63, 3.66], "O60": [7.55, -0.12, 1.91], "O65": [9.77, 5.5, 3.91], "Si68": [9.41, 3.93, 4.01], "Si79": [7.63, -0.11, 3.55]}}, {"charge": "0", "unpaired_electrons": 0, "lowest_of_the_charges_tried_at_fermi_levels": "above 0.25 eV and below 4.03 eV", "formation_energy_in_r2scan_ev": 0.03, "bonds_of_the_added_Hf": "O at 1.91, O at 1.93, N at 1.99, N at 2.02 Å", "unpaired_electrons_tried_in_either_method": [0], "starts": {"HSE06": 2, "r²SCAN": 8}, "largest_force_ev_per_angstrom": 0.019, "relaxed_positions_of_atoms_that_moved_over_0.15_angstrom": {"N2": [7.95, 3.33, 9.31], "N8": [6.39, 0.85, 4.28], "N24": [7.03, 2.77, 6.79], "O51": [3.31, 4.9, 3.09], "O52": [5.02, 3.76, 4.65], "O55": [0.91, 5.24, 2.06], "O56": [7.9, 3.63, 3.67], "O60": [7.57, -0.07, 1.94], "O65": [9.77, 5.5, 3.9], "Si68": [9.42, 3.93, 4.01], "Si74": [4.67, 4.1, 3.12], "Si79": [7.63, -0.09, 3.57], "Hf110": [6.66, 2.77, 4.84]}}, {"charge": "−1", "unpaired_electrons": 1, "carriers": "some trapped elsewhere in the film", "lowest_of_the_charges_tried_at_fermi_levels": "above 4.03 eV", "formation_energy_in_r2scan_ev": 3.28, "correction_included_in_hse06_ev": 0.01, "bonds_of_the_added_Hf": "O at 1.98, N at 2.02, O at 2.02, N at 2.04, N at 2.43, O at 2.67 Å", "atoms_with_most_spin": [{"atom": "Si81", "spin": 0.62, "from_the_added_atom_angstrom": 4.6, "bonds": "O at 1.67, N at 1.71, N at 1.76 Å"}], "other_minima": [{"uncorrected_energy_over_this_in_hse06_ev": 0.17, "unpaired_electrons": 1}, {"uncorrected_energy_over_this_in_hse06_ev": 0.76, "unpaired_electrons": 1, "carriers": "on or beside the defect"}], "unpaired_electrons_tried_in_either_method": [1], "starts": {"HSE06": 3, "r²SCAN": 10}, "largest_force_ev_per_angstrom": 0.042, "relaxed_positions_of_atoms_that_moved_over_0.15_angstrom": {"N2": [7.93, 3.34, 9.35], "N6": [10.64, 3.07, 3.19], "N8": [6.29, 0.88, 4.26], "N24": [7.09, 2.75, 6.79], "N28": [8.87, 5.07, 7.49], "N29": [10.51, 8.11, 3.11], "N35": [9.15, 7.62, 5.39], "N40": [8.92, 1.06, 4.06], "N42": [3.25, 6.67, 1.01], "O45": [8.83, 9.96, 6.94], "O52": [5.46, 3.62, 4.58], "O55": [1.16, 5.26, 1.93], "O56": [8.02, 3.88, 3.48], "O60": [7.52, -0.15, 1.97], "O62": [9.53, 3.74, 5.49], "O65": [10.05, 5.59, 3.8], "Si68": [9.52, 4.09, 3.89], "Si81": [8.88, 9.37, 5.38], "Si94": [7.5, 4.03, 7.81], "Si95": [10.56, 1.45, 3.81], "Si104": [0.24, 3.96, 1.74], "Hf110": [7.21, 2.62, 4.77]}}]}